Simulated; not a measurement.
{"formula": "La2IrZn3Ge4", "space_group": "P-4m2", "property": "Mössbauer parameters", "of": {"nucleus": "193Ir"}, "method": {"name": "r²SCAN", "program": "dft", "known_error": "These runs use's own PAW data, which differ from the ground state's."}, "notes": ["Spin–orbit coupling is left out, which can move the gradients at and beside Ir. In our tests it moved some heavy elements' by next to nothing, and Bi's in Bi₂Se₃ by over half."], "structure": {"cell": {"a": 4.349, "c": 10.264}, "sites": [["La", "2g", 0, 0.5, 0.2453], ["Ir", "1a", 0, 0, 0], ["Zn", "1b", 0.5, 0.5, 0], ["Zn", "2g", 0, 0.5, 0.6325], ["Ge", "1c", 0.5, 0.5, 0.5], ["Ge", "1d", 0, 0, 0.5], ["Ge", "2g", 0, 0.5, 0.8745]], "relaxed_in": "r²SCAN", "starting_structure": "a calculated one from the Alexandria database"}, "values": {"sites": {"Ir": {"isomer_shift_mm_per_s": -0.49, "quadrupole_splitting_mm_per_s": -0.71, "Vzz_1e21_V_per_m2": -4.62, "asymmetry": 0, "Vzz_axis": "along c"}}}, "ground_state": {"method": "r²SCAN", "program": "dft", "energy_above_hull_meV_per_atom": 97, "magnetic_order": "none"}, "notes_on_the_results": {"notes": ["The parameters are for atoms at rest. Velocities are for the γ ray of 73 keV. The splitting has the sign of eQVzz, for the ground level's tabulated quadrupole moment Q of +751 mb (Stone, IAEA, INDC(NDS)-0833, 2021).", "By Löwdin's projections in the DFT code, Ir's d orbitals hold 8.20 electrons, and dxy + dx²−y² − (dxz + dyz)/2 − dz² is +0.09, with z along the axis of Vzz. These counts move charge from anions to cations, so they compare only between sites with like neighbours, and to about 0.03 electron. A positive imbalance makes Vzz more positive, but uneven p orbitals, which aren't counted, often outweigh it.", "The isomer shift is against Ir metal, from the density at the nucleus by a straight line that is fitted to the measured shifts of 7 sites. So few sites make the known error itself unsure, and five of them are complex ions, which we calculated in salts of our own choice."]}, "run_times": {"this_property": ["r²SCAN single point with electric field gradients (10 atoms, 2,000 k-points): 2.8 min on 4 vCPUs (Intel Xeon).", "r²SCAN single point with electric field gradients on a coarser k-mesh as a check (10 atoms, 968 k-points): 54 s on 4 vCPUs (Intel Xeon).", "r²SCAN single point (10 atoms, 432 k-points): 83 s on 4 vCPUs (Intel Xeon).", "Together these used 20 vCPU-minutes."]}}